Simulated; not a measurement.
{"formula": "Sr2Pt4SnGe3", "space_group": "P-4m2", "property": "Mössbauer parameters", "of": {"nucleus": "119Sn"}, "method": {"name": "r²SCAN", "program": "dft", "known_error": "In our tests its isomer shifts missed 27 measured ones by 0.12 mm/s on average, and its splittings were typically a quarter off, and too large for tin(II)."}, "notes": ["The parameters are for atoms at rest. Velocities are for the γ ray of 23.87 keV. The splitting has the sign of eQVzz, for the excited level's tabulated quadrupole moment Q of −132 mb (Stone, IAEA, INDC(NDS)-0833, 2021).", "The isomer shift is against CaSnO₃ or SnO₂, from the density at the nucleus by a straight line that is fitted to the measured shifts of 27 sites. How well it ranks similar crystals hasn't been tested.", "Spin–orbit coupling is left out, which can move the gradients at and beside Pt and Sn. In our tests it moved some heavy elements' by next to nothing, and Bi's in Bi₂Se₃ by over half."], "structure": {"cell": {"a": 4.467, "c": 10.281}, "sites": [["Sr", "2g", 0, 0.5, 0.2443], ["Pt", "1a", 0, 0, 0], ["Pt", "1b", 0.5, 0.5, 0], ["Pt", "2g", 0, 0.5, 0.6375], ["Sn", "1c", 0.5, 0.5, 0.5], ["Ge", "1d", 0, 0, 0.5], ["Ge", "2g", 0, 0.5, 0.8808]], "relaxed_in": "r²SCAN", "starting_structure": "a calculated one from the Alexandria database"}, "values": {"sites": {"Sn": {"isomer_shift_mm_per_s": 1.72, "quadrupole_splitting_mm_per_s": 1.14, "Vzz_1e21_V_per_m2": -13.8, "asymmetry": 0, "Vzz_axis": "along c"}}}, "ground_state": {"method": "r²SCAN", "program": "dft", "energy_above_hull_meV_per_atom": 26, "magnetic_order": "none"}, "notes_on_the_results": {"notes": ["By Löwdin's projections, Sn's valence shell holds 1.33 s and 2.65 p electrons, of which the p orbital along the axis of Vzz holds 1.03 electrons, and the two across it 0.81 each on average. These counts move charge from anions to cations, so they compare only between sites with like neighbours, and to about 0.03 electron. In our tests such counts followed large changes of a gradient, but not always those of about 10%. In a few test crystals an s electron was worth about +3.6 mm/s of shift, and a p electron −0.4."]}, "run_times": {"this_property": ["r²SCAN single point with electric field gradients, 2 runs (10 atoms): 17 s (968 k-points) and 24 s (1,960 k-points) on 16 vCPUs (AMD EPYC).", "r²SCAN single point (10 atoms, 432 k-points): 40 s on 4 vCPUs (AMD EPYC).", "Together these used 14 vCPU-minutes."]}}